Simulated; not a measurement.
{"formula": "CdSO4", "space_group": "Cmcm", "property": "phonon spectrum", "method": {"name": "harmonic phonons by finite displacements in r²SCAN", "program": "The DFT code for the forces and phonopy 4.13 for the interpolation, with our own scripts for the force constants and sums", "known_error": "In our tests of r²SCAN on insulators without moments, the highest optical frequency at Γ, without any longitudinal shift, was typically 1.3% from the measured one (91 crystals) and the entropy at 298 K 1.2% (62), with nine in ten within about 6 and 4%, but one soft polar mode was 30% too low."}, "notes": ["The force constants are from frozen waves at 8 distinct wavevectors, on a superlattice that is at least 10 Å across.", "The LO–TO splitting is from Born charges and ε∞ found by perturbation theory with r²SCAN.", "The optical frequencies at Γ are without the shift of the longitudinal modes.", "The sums over the modes are given whether or not the crystal survives to each temperature, and leave out anharmonicity and thermal expansion.", "An instability between the calculated wavevectors could be missed, as could a weak one to a uniform strain.", "The Debye temperature is that of a Debye spectrum with the same mean frequency, and can lie far from the usual one, which rests on the sound waves.", "The dispersion's lines are in the reciprocal axes of the conventional cell, and run from Γ up to the wave that doubles the primitive cell. A point with * is interpolated, which is least sure for the lowest branches, and can make a real mode imaginary. At ζ = 0 the longitudinal modes have their shift for that direction.", "Wavevectors q are in the reciprocal axes of the conventional cell. After ≡ comes the shortest equivalent one.", "The remaining notes are on the crystal's structure and ground state.", "The gap in r²SCAN is typically 20 to 30% too narrow, by our tests."], "structure": {"cell": {"a": 5.346, "b": 8.223, "c": 7.178}, "sites": [["Cd", "4a", 0, 0, 0], ["S", "4c", 0, 0.36, 0.25], ["O", "8f", 0, 0.2644, 0.0783], ["O", "8g", 0.2274, 0.4673, 0.25]], "relaxed_in": "r²SCAN", "starting_structure": "a calculated one from the Materials Project"}, "values": {"has_imaginary_modes": false, "highest_frequency_cm-1": 1248, "optical_frequencies_at_gamma_cm-1": [42, 54, 88, 120, 120, 136, 152, 168, 170, 171, 187, 208, 219, 282, 298, 428, 443, 472, 478, 582, 582, 585, 587, 648, 666, 979, 980, 985, 1001, 1097, 1108, 1171, 1232], "highest_longitudinal_frequency_at_gamma_cm-1": 1248, "frequencies_at_zone_boundary_cm-1": {"q = (1, 0, 0) ≡ (0, 1, 0)": [33, 34, 70, 92, 98, 106, 135, 136, 139, 158, 159, 166, 196, 202, 208, 222, 225, 261, 439, 445, 462, 490, 578, 587, 590, 593, 655, 662, 986, 987, 991, 1010, 1156, 1180, 1186, 1216], "q = (0, 0, 1/2)": [41, 41, 57, 57, 93, 93, 96, 96, 146, 146, 157, 157, 183, 183, 222, 222, 307, 307, 436, 436, 474, 474, 582, 582, 586, 586, 668, 668, 983, 983, 990, 990, 1101, 1101, 1241, 1241], "q = (1/2, 1/2, 0)": [41, 56, 71, 86, 106, 122, 128, 129, 139, 140, 161, 190, 212, 214, 222, 237, 244, 268, 430, 434, 477, 493, 582, 585, 590, 592, 647, 664, 970, 974, 1031, 1055, 1109, 1174, 1198, 1198], "q = (1, 0, 1/2) ≡ (0, 1, 1/2)": [45, 45, 90, 90, 110, 110, 116, 116, 155, 155, 166, 166, 199, 199, 201, 201, 249, 249, 442, 442, 477, 477, 583, 583, 590, 590, 659, 659, 988, 988, 999, 999, 1162, 1162, 1204, 1204], "q = (1/2, 1/2, 1/2)": [62, 62, 95, 95, 103, 103, 117, 117, 143, 143, 180, 180, 212, 212, 226, 226, 255, 255, 432, 432, 486, 486, 584, 584, 589, 589, 657, 657, 972, 972, 1047, 1047, 1124, 1124, 1209, 1209]}, "dispersion_cm-1": {"(ζ, 0, 0)": {"ζ = 0": [0, 0, 0, 54, 63, 88, 120, 121, 136, 152, 168, 171, 187, 208, 219, 242, 282, 298, 428, 443, 472, 478, 582, 585, 587, 590, 648, 666, 979, 980, 985, 1097, 1108, 1144, 1171, 1232], "ζ = 1/2*": [56, 71, 73, 85, 110, 118, 121, 126, 131, 147, 169, 209, 213, 213, 219, 229, 249, 250, 427, 437, 477, 493, 582, 586, 587, 595, 649, 660, 972, 972, 1032, 1066, 1117, 1164, 1192, 1204], "ζ = 1": [33, 34, 70, 92, 98, 106, 135, 136, 139, 158, 159, 166, 196, 202, 208, 222, 225, 261, 439, 445, 462, 490, 578, 587, 590, 593, 655, 662, 986, 987, 991, 1010, 1156, 1180, 1186, 1216]}, "(0, ζ, 0)": {"ζ = 0": [0, 0, 0, 42, 54, 88, 120, 121, 136, 152, 170, 171, 181, 187, 219, 250, 282, 298, 428, 448, 472, 478, 582, 582, 587, 595, 648, 666, 979, 985, 991, 1001, 1097, 1171, 1206, 1232], "ζ = 1/2*": [28, 41, 61, 75, 79, 83, 128, 129, 138, 162, 163, 165, 189, 191, 223, 231, 252, 283, 437, 443, 465, 486, 579, 585, 588, 595, 647, 667, 983, 987, 991, 1006, 1123, 1175, 1199, 1225], "ζ = 1": [33, 34, 70, 92, 98, 106, 135, 136, 139, 158, 159, 166, 196, 202, 208, 222, 225, 261, 439, 445, 462, 490, 578, 587, 590, 593, 655, 662, 986, 987, 991, 1010, 1156, 1180, 1186, 1216]}, "(0, 0, ζ)": {"ζ = 0": [0, 0, 0, 42, 54, 93, 120, 121, 152, 159, 168, 170, 171, 187, 208, 219, 298, 312, 428, 443, 472, 478, 582, 582, 585, 587, 666, 670, 979, 980, 985, 1001, 1097, 1108, 1232, 1248], "ζ = 1/4*": [27, 31, 50, 54, 54, 82, 117, 124, 143, 155, 162, 163, 165, 201, 208, 222, 301, 311, 430, 441, 472, 477, 582, 582, 584, 587, 666, 670, 981, 982, 984, 998, 1098, 1106, 1235, 1246], "ζ = 1/2": [41, 41, 57, 57, 93, 93, 96, 96, 146, 146, 157, 157, 183, 183, 222, 222, 307, 307, 436, 436, 474, 474, 582, 582, 586, 586, 668, 668, 983, 983, 990, 990, 1101, 1101, 1241, 1241]}}, "density_of_states": {"bin_width_cm-1": 100, "percent_of_modes": [14, 22, 14, 0, 11, 11, 6, 0, 0, 6, 5, 7, 4]}, "mean_frequency_cm-1": 470, "mean_frequency_by_element_cm-1": {"Cd": 118, "S": 681, "O": 504}, "debye_temperature_of_the_mean_frequency_K": 901, "widest_gap_cm-1": 300, "branch_groups": [{"branches": 18, "range_cm-1": [0, 312], "kinetic_energy_percent": {"O": 56, "Cd": 33, "S": 11}}, {"branches": 2, "range_cm-1": [427, 448], "kinetic_energy_percent": {"O": 98}}, {"branches": 2, "range_cm-1": [462, 493], "kinetic_energy_percent": {"O": 99}}, {"branches": 4, "range_cm-1": [578, 597], "kinetic_energy_percent": {"O": 75, "S": 25}}, {"branches": 2, "range_cm-1": [647, 670], "kinetic_energy_percent": {"O": 80, "S": 20}}, {"branches": 8, "range_cm-1": [970, 1248], "kinetic_energy_percent": {"O": 67, "S": 33}}], "zero_point_energy_meV_per_atom": 87.3, "vibrational_free_energy_meV_per_atom": {"50 K": 87, "100 K": 85, "200 K": 73, "298 K": 56, "600 K": -31, "1000 K": -198}, "vibrational_entropy_J_per_K_mol_atoms": {"50 K": 2.3, "100 K": 6.8, "200 K": 14.5, "298 K": 20.5, "600 K": 34.0, "1000 K": 45.5}, "isochoric_heat_capacity_J_per_K_mol_atoms": {"50 K": 4.3, "100 K": 8.7, "200 K": 13.5, "298 K": 16.7, "600 K": 21.5, "1000 K": 23.5}, "isochoric_specific_heat_at_298_K_J_per_g_K": 0.48, "mean_on_site_force_constant_N_per_m": {"Cd": 131, "S": 1213, "O": 358}, "rms_displacement_along_one_axis_at_298_K_Å": {"Cd": 0.108, "S": 0.089, "O": 0.122}, "rms_displacement_along_one_axis_at_0_K_Å": {"Cd": 0.042, "S": 0.043, "O": 0.064}, "rms_displacement_by_axis_at_298_K_Å": {"Cd": {"a": 0.122, "b": 0.109, "c": 0.09}, "S": {"a": 0.08, "b": 0.091, "c": 0.094}, "O": {"a": 0.122, "b": 0.127, "c": 0.115}}}, "measured": ["Measured on CdSO4 (Pmn21): heat capacity 99.6 J/(mol K) (298.15 K, calorimetry).", "Measured on CdSO4 (α): heat capacity 99.6 J/(mol K) (298 K).", "Measured on CdSO4 (α): heat capacity 99.6 J/(mol K), or 16.6 J/(K·mol of atoms) (298 K).", "Measured on CdSO4 (rhomb, Pmn21): standard entropy 123.1 J/(mol K), or 20.52 J/(K·mol of atoms) (298 K).", "Measured on CdSO4 (orthorhombic, Pmn21): standard entropy 123 J/(mol K) (298 K).", "Measured on CdSO4 (orthorhombic, Pmn21): standard entropy 123 J/(mol K), or 20.5 J/(K·mol of atoms) (298 K)."], "ground_state": {"method": "r²SCAN", "program": "dft", "energy_above_hull_meV_per_atom": 0, "magnetic_order": "none"}, "notes_on_the_results": {"notes": ["The zone's boundary is listed only where a wave doubles the cell. The softest mode there has 68% of its kinetic energy on Cd and 26% on O, and moves the atoms mostly along a. O moves furthest."]}, "run_times": {"this_property": ["r²SCAN single point, 15 runs (12 atoms, 128 k-points): 13 to 21 s each on 4 vCPUs (AMD EPYC), summing to 4.5 min.", "r²SCAN single point, 60 runs: from 11 s (24 atoms, 64 k-points) to 34 s (48 atoms, 32 k-points) on 16 vCPUs (AMD EPYC), summing to 18 min.", "r²SCAN DFPT permittivity and Born charges with their ground state (12 atoms, 60 k-points, further k-points of its own for the field's response): 10 s on 16 vCPUs (AMD EPYC).", "phonopy, phonon spectrum and thermal properties from given force constants (12 atoms): 3 s on 4 vCPUs (AMD EPYC).", "phonopy, phonon density of states from given force constants (12 atoms): 2 s on 4 vCPUs (AMD EPYC).", "phonopy, phonon dispersion from given force constants (12 atoms): 2 s on 4 vCPUs (AMD EPYC).", "Together these used 5.0 vCPU-hours."]}}